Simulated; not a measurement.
{"material": "amorphous SiO₂/largely crystalline HfO₂ with an oxide layer of 50% Ce and 50% Ti", "family": "dipole layers between amorphous silica and largely crystalline hafnia", "design": {"dopant": "Ti", "codopant": "Ce", "share": 50}, "added_cations_1e14_per_cm2": {"Ce": 3.63, "Ti": 3.63}, "method": "Learned potentials made this structure. NEP89 quenched the two films, and PET-MAD relaxed them, and then, with every mass set to 25 u, melted the middle of the stack at 5000 K, held it at 3200 K for 4.5 ps, cooled it to 1400 K in 9 ps and then to 100 K, and relaxed it. r²SCAN at 500 eV (PAW, Γ point, dipole correction) then relaxed it for up to 12 steps, towards 0.12 eV/Å. Atoms tagged 0 stayed where the potentials put them, and those tagged 2 moved as one body. The undoped stacks' and crystalline oxides' values were calculated beforehand in the DFT code, with the same PAW files. A threshold shift is the vacuum step of a blank, which is the same stack with a layer of HfO₂, less this stack's.", "check_against_measurements": "This method missed its check: for six elements, differences between mean shifts were 0.32 V off, where 0.25 was allowed and predicting no change gives 0.44. That supports a large change's direction, and not its size. The other quantities are unchecked. No measured shift was compared for Ce. Measured with Ti alone, in other stacks: about +0.25 V for 1 nm of its oxide (Maeng et al., Applied Physics Letters 96, 082905, 2010).", "limits": "There is no silicon channel, gate metal or fixed charge, and the layer was put at the interface by hand. The potentials have no explicit long-range electrostatics. PET-MAD's energies favour large dipoles more than r²SCAN's do, so it probably exaggerates differences between layers. The slab's free faces can set its gap. The melt's height is fixed by an assumed volume for each oxide, which the added thickness mostly repeats.", "note": "This is one small glass. Its step scatters from glass to glass by 0.6 to 1.2 V, depending on the layer, so only the mean of many is a prediction. A state's shares are as the DFT code divides it among the atoms, and another division would give other shares.", "zero_of_the_shifts": "The blank only adds HfO₂ to HfO₂, which should shift nothing, yet its vacuum step lies 0.26 ± 0.05 V from that of the stack with no layer, for an unknown cause. So the zero of these shifts is unsure by about that much, and those from the blank were mostly more negative than the measured ones.", "threshold_shift_of_all_cells_V": {"mean": -0.348, "standard_error": 0.055, "cells": 124, "mean_from_the_stack_with_no_layer": -0.085}, "r2SCAN": {"vacuum_step_hafnia_less_silica_eV": -0.756, "slab_gap_eV": 1.071, "highest_filled_state_shares": {"O": 0.95, "Si": 0.0, "Hf": 0.04, "Ti": 0.0, "Ce": 0.0}, "lowest_empty_state_shares": {"O": 0.03, "Si": 0.0, "Hf": 0.0, "Ti": 0.0, "Ce": 0.97}, "threshold_shift_V": -0.242, "largest_force_left_eV_per_angstrom": 0.359, "dopants": {"Ce": {"effective_coordination_number": 4.57, "oxygen_bond_angstrom": 2.236, "share_of_its_oxygens_on_Si": 0.47, "share_of_its_oxygens_on_Hf": 0.47}, "Ti": {"effective_coordination_number": 4.68, "oxygen_bond_angstrom": 1.9, "share_of_its_oxygens_on_Si": 0.29, "share_of_its_oxygens_on_Hf": 0.71}}, "Si_O_Si_bridges": 36, "oxygens_on_one_Si": 23, "O_O_bonds": 0}, "structure_from_the_learned_potentials": {"cell_angstrom": [10.5, 10.5, 30.0], "elements": "O O Si Si Si Si O Si O O O Si O O O O O O O O Si Si Si Si O O O O O O O Si O O O O O O Si O Si O O O Si Si Si Si O O Si Si Si O O O Si O O O O O O Si Si Si O O O O O O Hf O O O Hf O Hf O O Hf Hf O Hf O O O O Hf O Hf Hf O O O O O O O O O O O O O O O O Hf O O Hf Hf O Hf O O O O Hf Hf Hf O Hf Hf Hf Hf O O O O O O Hf O O O O Hf Hf O O Hf Ti O O O O O O Ce O O Ce Ce O O Ti O O O Ti Ti O O O Ce", "tags": "010000111110011101010010010000100010011011011011111011111011000100110000112111222221222122211122112221212111111212222112121212211211222112112121111111111111111111111111", "positions_angstrom": [[1.488, 1.186, 7.281], [4.449, 1.535, 10.393], [5.208, 3.607, 6.625], [2.001, 6.512, 8.846], [0.108, 1.765, 7.975], [2.524, 10.424, 7.055], [7.148, 1.035, 10.283], [5.981, 2.046, 10.722], [3.691, 6.998, 12.415], [10.313, 7.236, 15.962], [6.034, 2.464, 12.257], [10.142, 4.735, 8.275], [2.964, 9.984, 8.574], [4.673, 9.321, 10.329], [0.72, 0.042, 13.623], [8.11, 0.439, 18.225], [0.076, 7.246, 5.482], [7.499, 9.131, 11.313], [6.92, 10.474, 6.494], [1.975, 4.96, 20.752], [5.449, 0.636, 6.827], [6.545, 5.991, 6.767], [2.081, 6.845, 12.06], [3.738, 6.014, 6.49], [5.057, 3.62, 8.241], [6.643, 3.567, 10.109], [7.717, 6.801, 6.011], [5.443, 2.107, 6.148], [2.614, 6.814, 5.657], [1.752, 9.341, 6.123], [2.136, 6.944, 10.388], [5.653, 4.68, 9.305], [9.348, 0.839, 7.466], [1.266, 7.563, 7.85], [8.425, 1.936, 15.961], [9.539, 5.99, 7.455], [3.376, 6.123, 8.075], [1.308, 8.212, 12.529], [8.079, 4.533, 10.831], [9.103, 8.836, 6.596], [1.745, 9.74, 12.612], [0.468, 1.818, 9.512], [10.342, 3.314, 7.495], [9.525, 0.019, 10.582], [5.371, 2.983, 13.671], [9.23, 7.217, 6.411], [0.788, 1.678, 13.536], [7.546, 0.784, 16.724], [4.789, 5.487, 10.363], [9.097, 4.489, 9.547], [0.35, 0.91, 10.818], [4.172, 0.146, 9.453], [3.042, 4.995, 19.497], [0.379, 1.998, 11.993], [8.981, 8.346, 13.398], [4.746, 4.519, 16.568], [7.832, 9.394, 12.956], [7.96, 9.428, 8.691], [1.59, 10.406, 11.112], [7.38, 5.922, 11.186], [6.523, 4.466, 6.199], [3.907, 4.44, 6.062], [3.986, 0.092, 6.308], [8.009, 10.158, 10.172], [1.427, 7.761, 6.233], [8.323, 10.082, 7.264], [2.248, 2.081, 14.073], [5.317, 7.356, 16.643], [5.176, 6.732, 6.3], [1.083, 5.178, 8.886], [6.45, 5.825, 8.417], [5.37, 0.556, 8.447], [7.436, 3.72, 19.868], [0.903, 4.857, 15.737], [7.487, 4.228, 22.696], [4.718, 9.426, 15.533], [7.519, 6.804, 20.254], [1.256, 2.645, 19.191], [7.488, 8.009, 24.075], [0.492, 6.762, 22.494], [3.988, 4.234, 22.706], [5.738, 5.345, 22.98], [3.986, 8.012, 24.081], [7.45, 9.807, 15.981], [5.738, 0.1, 22.988], [0.488, 4.233, 22.706], [9.237, 1.463, 24.468], [5.359, 0.121, 20.9], [2.237, 1.468, 24.475], [3.987, 2.764, 24.099], [5.738, 1.465, 24.466], [0.363, 8.596, 19.888], [3.526, 0.48, 14.876], [2.303, 0.786, 20.934], [2.238, 9.16, 24.512], [2.238, 3.912, 24.519], [6.128, 2.247, 19.82], [6.402, 8.74, 13.504], [9.234, 3.908, 24.517], [0.49, 9.487, 22.696], [3.98, 1.515, 22.512], [6.096, 8.222, 20.387], [2.236, 6.718, 24.459], [3.983, 3.655, 19.482], [7.486, 1.51, 22.51], [3.945, 6.317, 19.568], [7.402, 6.834, 15.333], [2.091, 8.4, 20.778], [6.842, 3.9, 17.959], [5.038, 2.795, 17.704], [3.207, 9.971, 13.207], [3.976, 6.763, 22.495], [6.512, 5.684, 16.749], [0.49, 8.01, 24.08], [5.74, 9.156, 24.507], [2.238, 0.106, 22.993], [7.488, 9.483, 22.689], [0.422, 7.006, 18.74], [0.674, 2.197, 16.618], [3.986, 9.487, 22.696], [1.938, 1.158, 17.7], [0.487, 2.763, 24.1], [4.132, 1.715, 20.455], [9.239, 6.713, 24.447], [0.377, 1.386, 20.43], [9.238, 5.344, 22.979], [2.237, 5.35, 22.984], [4.015, 8.07, 20.418], [9.344, 0.158, 20.912], [5.741, 3.91, 24.518], [3.355, 2.282, 16.453], [3.789, 1.21, 18.608], [5.736, 6.716, 24.446], [0.489, 1.515, 22.513], [7.488, 2.761, 24.096], [9.783, 4.433, 17.77], [9.097, 5.37, 20.639], [9.236, 9.153, 24.505], [8.856, 8.318, 20.172], [8.23, 2.508, 13.737], [9.239, 0.1, 22.989], [0.714, 10.388, 18.946], [7.486, 6.757, 22.492], [0.187, 4.477, 19.538], [9.898, 3.436, 16.201], [8.934, 4.527, 14.971], [1.987, 4.977, 18.239], [8.529, 3.612, 12.057], [10.178, 2.53, 14.293], [8.037, 0.499, 13.233], [6.306, 5.136, 20.742], [2.858, 4.087, 15.264], [1.216, 5.762, 12.876], [9.391, 2.9, 20.151], [5.384, 7.436, 11.293], [9.696, 6.435, 14.17], [3.885, 8.889, 18.607], [6.663, 3.551, 14.437], [3.722, 8.503, 16.89], [6.04, 1.328, 16.917], [4.19, 4.063, 13.606], [2.489, 10.116, 16.489], [6.408, 8.461, 15.37], [0.974, 6.36, 17.044], [7.353, 6.407, 18.352], [5.001, 1.583, 14.344], [2.512, 7.157, 16.542], [7.359, 10.206, 20.027]]}, "structure_after_r2SCAN": {"cell_angstrom": [10.5, 10.5, 30.0], "elements": "O O Si Si Si Si O Si O O O Si O O O O O O O O Si Si Si Si O O O O O O O Si O O O O O O Si O Si O O O Si Si Si Si O O Si Si Si O O O Si O O O O O O Si Si Si O O O O O O Hf O O O Hf O Hf O O Hf Hf O Hf O O O O Hf O Hf Hf O O O O O O O O O O O O O O O O Hf O O Hf Hf O Hf O O O O Hf Hf Hf O Hf Hf Hf Hf O O O O O O Hf O O O O Hf Hf O O Hf Ti O O O O O O Ce O O Ce Ce O O Ti O O O Ti Ti O O O Ce", "tags": "010000111110011101010010010000100010011011011011111011111011000100110000112111222221222122211122112221212111111212222112121212211211222112112121111111111111111111111111", "positions_angstrom": [[1.488, 1.186, 7.281], [4.44, 1.536, 10.385], [5.208, 3.607, 6.625], [2.001, 6.512, 8.846], [0.108, 1.765, 7.975], [2.524, 10.424, 7.055], [7.136, 1.009, 10.302], [5.977, 2.035, 10.71], [3.5, 6.849, 12.472], [10.133, 6.634, 15.715], [6.013, 2.464, 12.25], [10.142, 4.735, 8.275], [2.964, 9.984, 8.574], [4.633, 9.337, 10.355], [0.546, -0.124, 13.476], [7.993, -0.134, 18.026], [0.076, 7.246, 5.482], [7.443, 9.024, 11.221], [6.92, 10.474, 6.494], [1.884, 4.348, 20.506], [5.449, 0.636, 6.827], [6.545, 5.991, 6.767], [1.913, 6.726, 12.009], [3.738, 6.014, 6.49], [5.057, 3.62, 8.241], [6.648, 3.558, 10.112], [7.717, 6.801, 6.011], [5.443, 2.107, 6.148], [2.614, 6.814, 5.657], [1.752, 9.341, 6.123], [2.171, 6.947, 10.371], [5.653, 4.68, 9.305], [9.348, 0.839, 7.466], [1.266, 7.563, 7.85], [8.27, 1.406, 15.786], [9.539, 5.99, 7.455], [3.376, 6.123, 8.075], [1.148, 8.082, 12.46], [8.144, 4.418, 10.889], [9.103, 8.836, 6.596], [1.626, 9.592, 12.529], [0.445, 1.781, 9.512], [10.342, 3.314, 7.495], [9.494, -0.003, 10.624], [5.183, 2.781, 13.641], [9.23, 7.217, 6.411], [0.728, 1.5, 13.523], [7.444, 0.199, 16.52], [4.838, 5.488, 10.398], [9.116, 4.426, 9.56], [0.356, 0.851, 10.804], [4.172, 0.146, 9.453], [2.982, 4.34, 19.27], [0.503, 1.93, 11.974], [8.836, 8.115, 13.32], [4.804, 3.912, 16.574], [7.704, 9.172, 12.875], [7.96, 9.428, 8.691], [1.55, 10.274, 11.029], [7.578, 5.815, 11.387], [6.523, 4.466, 6.199], [3.907, 4.44, 6.062], [3.986, 0.092, 6.308], [7.994, 10.128, 10.177], [1.427, 7.761, 6.233], [8.323, 10.082, 7.264], [2.155, 1.768, 14.187], [5.236, 6.694, 16.245], [5.176, 6.732, 6.3], [1.083, 5.178, 8.886], [6.45, 5.825, 8.417], [5.37, 0.556, 8.447], [7.353, 2.943, 19.789], [0.754, 4.244, 15.54], [7.35, 3.538, 22.446], [4.636, 8.884, 15.334], [7.396, 6.056, 19.884], [1.199, 2.003, 19.062], [7.35, 7.319, 23.824], [0.355, 6.073, 22.243], [3.85, 3.544, 22.455], [5.601, 4.655, 22.729], [3.848, 7.322, 23.83], [7.393, 9.219, 15.782], [5.6, -0.589, 22.737], [0.35, 3.543, 22.455], [9.1, 0.774, 24.217], [5.233, -0.606, 20.649], [2.099, 0.778, 24.225], [3.85, 2.074, 23.848], [5.6, 0.776, 24.215], [0.244, 7.979, 19.755], [3.579, 0.099, 14.858], [2.157, 0.058, 20.702], [2.1, 8.471, 24.261], [2.1, 3.223, 24.268], [5.97, 1.548, 19.608], [6.26, 8.418, 13.297], [9.096, 3.219, 24.266], [0.353, 8.797, 22.445], [3.842, 0.825, 22.262], [6.014, 7.51, 20.088], [2.098, 6.028, 24.208], [3.869, 2.966, 19.317], [7.348, 0.821, 22.26], [3.884, 5.651, 19.39], [7.288, 6.315, 14.886], [2.01, 7.74, 20.554], [6.93, 3.171, 17.848], [5.06, 2.152, 17.641], [3.089, 9.765, 13.139], [3.838, 6.073, 22.244], [6.684, 4.868, 16.316], [0.352, 7.321, 23.83], [5.602, 8.466, 24.256], [2.1, -0.584, 22.742], [7.35, 8.793, 22.438], [0.385, 6.461, 18.545], [0.504, 1.591, 16.543], [3.848, 8.798, 22.445], [1.841, 0.482, 17.527], [0.35, 2.074, 23.849], [3.976, 1.003, 20.236], [9.101, 6.024, 24.197], [0.245, 0.698, 20.198], [9.1, 4.654, 22.729], [2.1, 4.661, 22.734], [3.913, 7.424, 20.167], [9.229, -0.573, 20.658], [5.603, 3.22, 24.267], [3.301, 1.712, 16.421], [3.697, 0.461, 18.419], [5.598, 6.026, 24.195], [0.352, 0.826, 22.262], [7.35, 2.072, 23.845], [9.87, 4.047, 17.631], [8.968, 4.67, 20.412], [9.099, 8.464, 24.255], [8.708, 7.614, 19.918], [8.029, 2.256, 13.776], [9.102, -0.59, 22.738], [0.604, 9.721, 18.729], [7.348, 6.067, 22.241], [0.14, 3.804, 19.423], [9.847, 2.933, 16.137], [8.568, 4.077, 15.229], [1.99, 4.324, 17.967], [8.518, 3.436, 12.11], [10.012, 2.295, 14.204], [7.836, 0.264, 13.198], [6.202, 4.448, 20.455], [2.807, 3.672, 15.492], [0.913, 5.63, 12.609], [9.318, 2.222, 19.946], [5.19, 7.456, 11.383], [9.404, 6.072, 13.826], [3.805, 8.139, 18.294], [6.43, 3.348, 14.506], [3.626, 7.786, 16.576], [5.902, 0.668, 16.667], [3.974, 3.813, 13.664], [2.399, 9.536, 16.262], [6.294, 7.896, 15.178], [0.73, 5.77, 16.841], [7.311, 5.791, 17.947], [4.932, 1.282, 14.129], [2.363, 6.446, 16.266], [7.234, 9.426, 19.766]]}, "run_times": ["melt and quench of 2 cells with the learned potential PET-MAD, 64 runs (168 atoms): 2,435 to 5,540 s each on 4 vCPUs (AMD EPYC, Intel Xeon).", "r²SCAN relaxation, 128 runs (168 atoms): 388 to 6,854 s each on 16 vCPUs (AMD EPYC, Intel Xeon).", "HSE06 single point, 3 runs (168 atoms): 588 to 840 s each on 16 vCPUs (AMD EPYC)."]}